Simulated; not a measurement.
{"formula": "SrO2", "space_group": "C2/c", "property": "lattice thermal conductivity", "of": {"temperature_K": 600}, "method": {"name": "the phonons' Boltzmann equation with three-phonon, four-phonon and isotope scattering, and wave-like tunnelling between branches, on forces from r²SCAN", "program": "The DFT code, phono3py 4.13 and FourPhonon 1.3, with our own scripts for the force constants", "known_error": "In our tests near 300 K, some in PBEsol, crystals that were too anharmonic for this method or had imaginary modes came out at 0.3 to 4 times the measured value."}, "notes": ["Wavevectors q are in the reciprocal axes of the conventional cell.", "The remaining notes are on the crystal's structure and ground state.", "The gap in r²SCAN is typically 20 to 30% too narrow, by our tests."], "caution": "Some of these results are doubtful; see the notes after them.", "structure": {"cell": {"a": 7.241, "b": 3.811, "c": 7.443, "beta": 118.89}, "sites": [["Sr", "4e", 0, 0.1621, 0.25], ["O", "8f", 0.2347, 0.1639, 0.082]], "relaxed_in": "r²SCAN", "starting_structure": "a calculated one from the Open Quantum Materials Database"}, "values": {"conductivity_W_per_m_K": null}, "ground_state": {"method": "r²SCAN", "program": "dft", "energy_above_hull_meV_per_atom": 6, "magnetic_order": "none"}, "notes_on_the_results": {"notes": ["The conductivity isn't settled, since in displacements as large as thermal motion's at 600 K the cubic forces are 33.6% of the harmonic ones, and we trust force constants of the lattice at rest only up to 30%. The fitted force constants give no imaginary phonon.", "Its phonons' widths are on average 11.8% of their frequencies, where we trust this perturbation theory only up to 8%. Without four-phonon scattering, whose calculated rates are unsure once they are so high, the mean width would be 3.8%. The solution itself came to 1.60 W/(m K), as a mean over directions. That and the figures below may be far off, and count as no values. In our tests, crystals that were too anharmonic mostly came out at 0.4 to 0.9 times their measured conductivities, but CuI at 4 times. The force constants were fitted to the forces in 244 randomly displaced supercells, with Born charges found by perturbation theory with r²SCAN.", "By direction, the solution came to 1.62 W/(m K) along a, 1.51 along b and 1.61 along c, and its principal values are 1.51, 1.58 and 1.72. The lowest lies along b.", "The heat capacity is 2.61 MJ/(m³ K). In displacements as large as classical thermal motion's, the cubic forces are 34% of the harmonic ones. The strongest bonds set that figure, which says little of a loosely held atom. Over all the modes, most of which carry little heat, the phonons' widths are on average 11.8% of their frequencies, and would be 3.8% without four-phonon scattering. Four-phonon collisions make 48% of the scattering of those that carry the heat.", "Half of the heat is carried by phonons below 79 cm⁻¹, and nine tenths below 176, in a spectrum that reaches 887 and whose widest gap runs from 410 to 868. Half is carried by free paths of over 3.2 nm, in modes that hold 2.5% of the heat capacity. Half is carried by phonons that are faster than 2.6 km/s, and half by those that live longer than 1.2 ps. These medians follow whichever modes still carry the heat, so more scattering can raise them.", "By frequency, in steps of 50 cm⁻¹ from zero, the shares of the heat are 29, 32, 22, 8, 2 and 2%, with 4% above 300. By branch, counted from the lowest at each wavevector, the first 6 carry 14, 29, 26, 9, 10 and 5%, and the other 12 together 8%.", "These are the 8 modes with the largest shares of the heat on this mesh of 1,890 wavevectors, each with its number of equivalent wavevectors, its frequency, speed and lifetime, and their joint share: branch 3 at q = (0, 0, 1/7), ×2, 37 cm⁻¹, 5.1 km/s, 12 ps, 2.5%; branch 3 at q = (1/9, 0, 0), ×2, 33 cm⁻¹, 5.5 km/s, 11 ps, 2.2%; branch 3 at q = (1/9, 1/15, −1/7), ×4, 49 cm⁻¹, 5.4 km/s, 4.1 ps, 1.6%; branch 3 at q = (1/9, 0, −1/7), ×2, 40 cm⁻¹, 5.8 km/s, 5.2 ps, 1.4%; branch 3 at q = (0, 1/15, 0), ×2, 27 cm⁻¹, 4.6 km/s, 8.5 ps, 1.2%; branch 3 at q = (0, 1/15, 1/7), ×4, 44 cm⁻¹, 4.7 km/s, 3.9 ps, 1.1%; branch 2 at q = (1/9, 1/15, 0), ×4, 25 cm⁻¹, 3.0 km/s, 8.9 ps, 1.0%; branch 3 at q = (1/9, 1/15, 0), ×4, 40 cm⁻¹, 5.0 km/s, 2.8 ps, 0.8%. The modes nearest Γ also stand for the longer waves that the mesh misses, so their shares, and those of the lowest frequencies, depend on the mesh. The four-phonon rates are sampled at random, so the lifetime and share of a mode that is scattered mostly that way can be far off.", "It would be 102% higher without four-phonon scattering, the same with one isotope of each element, and 1% lower by relaxation times, which treat every collision as resisting the flow. The rise without four-phonon scattering is more than those collisions' share suggests, partly since it rests on modes with little other scattering, which are sampled coarsely. Tunnelling between modes gives 23% of it, or 0.37 W/(m K), which is left out of the shares of the heat above. Our own correction for the longest sound waves, which phono3py's mesh samples poorly, gives 6% of the conductivity. In grains of 100 nm, whose walls scatter every phonon, it is 1.49 W/(m K), or 93% as much. Of the heat in those grains, tunnelling aside, half is carried below 85 cm⁻¹ and nine tenths below 181, and the lowest three branches carry 66%. With the bulk crystal's tunnelling, the conductivity within such a grain is 1.49 W/(m K) along a, 1.44 along b and 1.48 along c. Tunnelling isn't calculated again for the mean values without four-phonon scattering, with one isotope of each element and in grains, but is held at 0.37 W/(m K).", "By the fitted force constants, the lowest optical mode at Γ is 107 cm⁻¹, moving the atoms mostly along b, with 93% of its kinetic energy on Sr; and the lowest mode of the waves that double the cell, at q = (0, 0, 1/2), is 54 cm⁻¹, with 76% of its kinetic energy on Sr and 24% on O.", "At 600 K its phonons are strongly damped. Heat then also shifts their frequencies, which is left out, and can change the value by a third or more.", "A separate calculation of its harmonic spectrum, by frozen waves, found no imaginary mode at its own wavevectors.", "The remaining notes are on the crystal's structure and ground state.", "The crystal lies 6 meV per atom above another structure of this formula, one from OQMD in space group C2/c too but with its atoms arranged differently."]}, "run_times": {"this_property": ["Drawing of randomly displaced supercells: 1 s on 4 vCPUs (Intel Xeon).", "r²SCAN single point, 248 runs: from 4 s (18 atoms, 2×2×2 k-mesh) to 21 s (30 atoms, 12 k-points) on 4 vCPUs (AMD EPYC), summing to 38 min.", "r²SCAN DFPT permittivity and Born charges with their ground state (6 atoms, 108 k-points, further k-points of its own for the field's response): 8 s on 16 vCPUs (AMD EPYC).", "phono3py and FourPhonon, phonon Boltzmann transport with three-phonon scattering and randomly sampled four-phonon processes, after a fit of force constants to given forces (6 atoms, 1,890 three-phonon q-points): 3.9 min on 16 vCPUs (AMD EPYC).", "Together these used 3.6 vCPU-hours."]}}